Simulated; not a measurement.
{"what": "The passage of one Co atom through monolayer 1H-MoTe₂ with O in place of one Te of the upper face.", "series": ["Metals through monolayer 1H-MoTe₂ with O in place of one Te of the upper face (the metal changes)", "Co through openings in monolayer 1H-MoTe₂ (the opening changes)", "Co through sheets with O in place of one chalcogen of the upper face (the sheet changes)"], "method": "Plane-wave PAW DFT in our DFT code, with a smooth cutoff about 540 eV, Gaussian smearing of 0.01 eV, a dipole correction and a search for lower electronic states at each minimum and top. Structures, and every value that names no other method, are from r²SCAN+rVV10 on Γ alone, at its own lattice constant. The values of HSE06+rVV10, rev-vdW-DF2, RPBE are single points at those structures, and not their own minima or saddles. HSE06's rVV10 has our DFT code's own fitted damping. RPBE has no dispersion. Each value under energies includes the change that r²SCAN+rVV10 gave on a Γ-centred 3×3 k-mesh. The periodic cell is neutral, with one guest, and the sheet free-standing, with no substrate, metal film or field. Energies are static, with no zero-point or thermal terms, and with collinear spin and no spin–orbit coupling.", "search": "The learned potential PET-MAD-S 1.6 proposed the structures: it dropped the atom on up to ten spots of each face (or of one, where they're alike) and put it at 16 random places in the sheet, all within 2.6 Å of the defect's middle, and relaxed 12 ways through, of which 1 had its minima relaxed in DFT. The minima and tops given here were then relaxed in r²SCAN+rVV10, with every atom free and the cell fixed, the tops by a climbing elastic band. The atom was also dropped into the widest channel, and straight over the potential's best landing, in r²SCAN+rVV10 itself. The path is the lowest over all those hops, which may be joined through copies by symmetry. Hops that looked far lower than the highest weren't climbed. No path was tried on which the atom stays behind in place of one of the sheet's, so a lower route may exist. The landings and the path were chosen on the coarser k-mesh. In choosing the deepest minimum, one more within 0.15 eV of the lowest was also compared on the finer one.", "lab_check": "The barriers are unchecked, as we found no measured one for a metal's passage through a known opening. Against related measurements, mostly on supported sheets or bulk crystals, r²SCAN+rVV10 missed two of our marks. Taking a top under the free atom's energy plus 0.3 eV as passable, it gave 4 of 5 reported outcomes (3 of them inferred with DFT's help), but not the only one that was blocked, Au at bilayer silica. For K on graphene it gave a binding 46% (0.46 eV) stronger, and a height just over 7% lower, than those on graphite, against marks of 25% and 7%. It met our marks on 6 bond lengths in graphene's holes (1.2% off on average; 4 are EXAFS fits of N-doped carbon powders) and on adatoms' sites and magnetism (5 of 6 right, but not Co's site).", "known_errors": "The search can miss a lower path or minimum. A second one, with other random starts and twice the effort, moved 5 of 58 random cases' barriers by over 0.1 eV: one down by 0.4 eV (53%), and four up by 8 to 14%. Another learned potential led DFT to a barrier over 0.1 eV lower in 2 of 27 (by 4 to 5%), and to such a deeper minimum in 1 of 28 (by 7% of its binding). Cells about twice as large moved 10 barriers by 0.05 eV on average (1.5% of their mean, but 45% of the smallest), and their binding energies by up to 7%, though the cases that depend most on the k-mesh weren't among them. In 4 cases VASP, on the same structures, differed by up to 0.02 eV in the barrier (at most 8%) and up to 0.13 eV in the binding energy (29% of that one).", "definitions": "A minimum counts if the guest has pulled none of the sheet's atoms from its place and lies within 3.4 Å of the defect's axis, or else only where no other was found. A landing is the lowest such one that an atom dropped from that side relaxed into, which can lie within the sheet, or at which the proposed paths stopped at over 2.3 Å from the middle on that side, if the way from there has the same top. A barrier is the path's top over that landing, so it leaves out the energy to get away again afterwards. The binding energy is the free atom's and the empty sheet's, less that of the deepest minimum that counts, which needn't lie on the path. A height is over the sheet's middle plane, as that lies about the atom. The solid metal is hcp Co.", "empty_sheet": {"cell": "Mo21O1Te41", "unstrained_lattice_constant_A": 3.54, "faces_are_alike": false, "widest_straight_channel_radius_to_the_nuclei_A": 1.92, "cell_moment_muB": {"r²SCAN+rVV10": 0.0, "HSE06+rVV10": 0.0, "rev-vdW-DF2": 0.0, "RPBE": 0.0}, "highest_filled_and_lowest_empty_level_from_the_upper_vacuum_eV": {"r²SCAN+rVV10": [-5.13, -4.0], "HSE06+rVV10": [-5.37, -3.89]}, "about": "This is the lowest form that was found from starts near the plain cut. One whose atoms have hopped to other sites could be lower.", "largest_move_as_the_opening_relaxed_A": 0.35}, "free_atom_moment_muB": {"r²SCAN+rVV10": 3.0, "HSE06+rVV10": 3.0, "rev-vdW-DF2": 3.0, "RPBE": 3.0}, "energies": {"barrier_from_above_eV": {"r²SCAN+rVV10": 0.95, "HSE06+rVV10": 1.15, "rev-vdW-DF2": 0.86, "RPBE": 0.72}, "barrier_from_below_eV": {"r²SCAN+rVV10": 0.26, "HSE06+rVV10": 0.93, "rev-vdW-DF2": 0.02, "RPBE": 0.17}, "binding_energy_eV": {"r²SCAN+rVV10": 2.89, "HSE06+rVV10": 2.0, "rev-vdW-DF2": 3.28, "RPBE": 2.32}, "top_over_the_free_atom_eV": {"r²SCAN+rVV10": -1.79, "HSE06+rVV10": -0.72, "rev-vdW-DF2": -2.21, "RPBE": -1.36}, "top_over_the_deepest_minimum_eV": {"r²SCAN+rVV10": 1.1, "HSE06+rVV10": 1.28, "rev-vdW-DF2": 1.07, "RPBE": 0.96}, "deepest_minimum_over_the_solid_metal_eV": {"r²SCAN+rVV10": 2.01}, "top_over_the_solid_metal_eV": {"r²SCAN+rVV10": 3.1}, "deepest_minimum_over_an_adatom_on_the_perfect_sheet_eV": {"r²SCAN+rVV10": -0.86, "HSE06+rVV10": -0.76, "rev-vdW-DF2": -0.92, "RPBE": -0.69}, "top_over_an_adatom_on_the_perfect_sheet_eV": {"r²SCAN+rVV10": 0.23, "HSE06+rVV10": 0.51, "rev-vdW-DF2": 0.15, "RPBE": 0.27}}, "agreement": {"barrier_from_above": "The 4 functionals span 0.43 eV (45% of r²SCAN+rVV10's value), and agree on the sign.", "binding_energy": "The 4 functionals span 1.28 eV (44% of r²SCAN+rVV10's value), and agree on the sign.", "top_over_the_free_atom": "The 4 functionals span 1.49 eV (83% of r²SCAN+rVV10's value), and agree on the sign."}, "rates": {"about": "log₁₀ of the passages a second of an atom at the upper landing, by Arrhenius's law with an assumed, and not calculated, attempt frequency of 10¹³ per second. It leaves out getting away on the far side, and the atom's leaving by easier ways.", "at_100_C": {"r²SCAN+rVV10": 0.2, "HSE06+rVV10": -2.5, "rev-vdW-DF2": 1.4, "RPBE": 3.3, "spread_in_decades": 5.8}, "at_400_C": {"r²SCAN+rVV10": 5.9, "HSE06+rVV10": 4.4, "rev-vdW-DF2": 6.6, "RPBE": 7.6, "spread_in_decades": 3.2}}, "landing_from_above": {"height_A": 0.6, "nearest_neighbours_A": {"O": [1.98], "Mo": [2.3, 2.3, 2.42], "Te": [2.5, 2.5]}, "guest_hirshfeld_moment_muB": 1.06, "guest_bader_charge_e": 0.16, "largest_move_of_a_sheet_atom_A": 0.33, "cell_moment_muB": {"r²SCAN+rVV10": 1.0, "HSE06+rVV10": 1.0, "rev-vdW-DF2": 1.0, "RPBE": 1.0}, "highest_filled_and_lowest_empty_level_from_the_upper_vacuum_eV": {"r²SCAN+rVV10": [-5.04, -4.14], "HSE06+rVV10": [-5.24, -3.93]}}, "landing_from_below": {"height_A": -2.74, "nearest_neighbours_A": {"Te": [2.42, 2.45, 2.45], "Mo": [2.73]}, "guest_hirshfeld_moment_muB": 1.69, "guest_bader_charge_e": 0.27, "largest_move_of_a_sheet_atom_A": 0.31, "cell_moment_muB": {"r²SCAN+rVV10": 1.0, "HSE06+rVV10": 3.0, "rev-vdW-DF2": 1.0, "RPBE": 1.0}, "highest_filled_and_lowest_empty_level_from_the_upper_vacuum_eV": {"r²SCAN+rVV10": [-4.58, -4.04], "HSE06+rVV10": [-4.9, -3.92]}}, "deepest_minimum": {"height_A": 1.06, "nearest_neighbours_A": {"O": [1.81], "Mo": [2.21, 2.48, 2.83], "Te": [2.52, 2.63]}, "guest_hirshfeld_moment_muB": 1.15, "guest_bader_charge_e": 0.25, "sheet_bonds_opened": ["Mo–O from 2.06 to 3.17 Å"], "largest_move_of_a_sheet_atom_A": 0.62, "cell_moment_muB": {"r²SCAN+rVV10": 1.0, "HSE06+rVV10": 1.0, "rev-vdW-DF2": 1.0, "RPBE": 1.0}, "highest_filled_and_lowest_empty_level_from_the_upper_vacuum_eV": {"r²SCAN+rVV10": [-4.99, -4.08], "HSE06+rVV10": [-5.23, -3.98]}}, "top_of_the_path": {"height_A": -2.09, "nearest_neighbours_A": {"Mo": [2.21], "Te": [2.37, 2.38, 2.41]}, "guest_hirshfeld_moment_muB": 1.04, "guest_bader_charge_e": -0.03, "largest_move_of_a_sheet_atom_A": 0.45, "cell_moment_muB": {"r²SCAN+rVV10": 1.0, "HSE06+rVV10": 1.0, "rev-vdW-DF2": 1.0, "RPBE": 1.0}, "highest_filled_and_lowest_empty_level_from_the_upper_vacuum_eV": {"r²SCAN+rVV10": [-4.81, -4.14], "HSE06+rVV10": [-5.15, -3.96]}, "energy_of_bending_the_sheet_alone_eV": 1.68}, "path": {"about": "From above to below, in r²SCAN+rVV10, without the finer mesh. Energies count from the landing from above, and the images' include the smearing's entropy.", "steps": [{"minimum_eV": 0.0, "height_A": 0.6, "nearest_neighbours_A": {"O": [1.98], "Mo": [2.3, 2.3, 2.42], "Te": [2.5, 2.5]}}, {"hop": "climbed", "top_eV": 0.62, "images_height_A": [0.6, 1.2, 1.77, 2.31, 2.52], "images_eV": [0.0, 0.27, 0.62, 0.61, 0.48], "images_cell_moment_muB": [1.0, 1.0, 3.0, 3.0, 3.0]}, {"minimum_eV": 0.48, "height_A": 2.52, "nearest_neighbours_A": {"O": [1.94], "Mo": [2.55], "Te": [2.55, 2.56]}}, {"hop": "climbed", "top_eV": 0.62, "images_height_A": [2.52, 2.3, 1.77, 1.24, 0.71, 0.74, 1.06], "images_eV": [0.48, 0.61, 0.62, 0.29, 0.02, 0.1, -0.14], "images_cell_moment_muB": [3.0, 3.0, 3.0, 1.0, 1.0, 1.0, 1.0], "its_dips_relaxed": [{"minimum_eV": 0.0, "height_A": 0.6, "nearest_neighbours_A": {"O": [1.99], "Mo": [2.3, 2.3, 2.42], "Te": [2.5, 2.5]}}]}, {"minimum_eV": -0.14, "height_A": 1.06, "nearest_neighbours_A": {"O": [1.81], "Mo": [2.21, 2.48, 2.83], "Te": [2.52, 2.63]}}, {"hop": "climbed", "top_eV": 0.11, "images_height_A": [1.06, 0.81, 0.62, 0.75, 1.06], "images_eV": [-0.14, 0.08, 0.01, 0.11, -0.13], "images_cell_moment_muB": [1.0, 1.0, 1.0, 1.0, 1.0], "its_dips_relaxed": [{"minimum_eV": 0.0, "height_A": 0.6, "nearest_neighbours_A": {"O": [1.98], "Mo": [2.3, 2.3, 2.42], "Te": [2.5, 2.5]}}]}, {"minimum_eV": -0.13, "height_A": 1.06, "nearest_neighbours_A": {"O": [1.81], "Mo": [2.21, 2.47, 2.84], "Te": [2.52, 2.63]}}, {"hop": "climbed", "top_eV": 0.32, "images_height_A": [1.06, 0.75, 0.57, 0.09, -0.43, -0.58, -0.6, -0.67], "images_eV": [-0.13, 0.11, 0.0, 0.32, 0.05, 0.04, 0.07, 0.08], "images_cell_moment_muB": [1.0, 1.0, 1.0, 1.0, 1.0, 1.0, 1.0, 1.0], "its_dips_relaxed": [{"minimum_eV": 0.0, "height_A": 0.6, "nearest_neighbours_A": {"O": [1.99], "Mo": [2.3, 2.3, 2.42], "Te": [2.5, 2.5]}}]}, {"minimum_eV": 0.08, "height_A": -0.67, "nearest_neighbours_A": {"Mo": [2.21, 2.46, 2.46], "Te": [2.45, 2.54, 2.56]}}, {"hop": "climbed", "top_eV": 0.09, "images_height_A": [-0.67, -0.64, -0.58, -0.55, -0.56, -0.62, -0.67], "images_eV": [0.08, 0.09, 0.04, -0.02, 0.0, 0.08, 0.08], "images_cell_moment_muB": [1.0, 1.0, 1.0, 1.0, 1.0, 1.0, 1.0], "its_dips_relaxed": [{"minimum_eV": -0.02, "height_A": -0.55, "nearest_neighbours_A": {"Mo": [2.27, 2.34, 2.37], "Te": [2.47, 2.48, 2.57]}}]}, {"minimum_eV": 0.08, "height_A": -0.67, "nearest_neighbours_A": {"Mo": [2.21, 2.46, 2.47], "Te": [2.45, 2.54, 2.56]}}, {"hop": "climbed", "top_eV": 0.53, "images_height_A": [-0.67, -0.57, -0.75, -0.73, -0.7], "images_eV": [0.08, 0.35, 0.53, 0.27, 0.12], "images_cell_moment_muB": [1.0, 1.0, 1.0, 1.0, 1.0]}, {"minimum_eV": 0.12, "height_A": -0.7, "nearest_neighbours_A": {"Mo": [2.2, 2.97], "Te": [2.41, 2.5, 2.54, 2.55]}}, {"hop": "climbed", "top_eV": 0.97, "images_height_A": [-0.7, -1.37, -1.69, -2.09, -2.74], "images_eV": [0.12, 0.92, 0.9, 0.97, 0.72], "images_cell_moment_muB": [1.0, 1.0, 1.0, 1.0, 1.0]}, {"minimum_eV": 0.72, "height_A": -2.74, "nearest_neighbours_A": {"Te": [2.42, 2.45, 2.45], "Mo": [2.73]}}], "crosses_this_far_from_the_axis_A": 2.1}, "structures": {"about": "Cartesian positions in Å, from r²SCAN+rVV10, of the guest and of 24 of the sheet's atoms about its way.", "cell": [[15.928, 3.065, 0.0], [-10.619, 12.261, 0.0], [0.0, 0.0, 18.0]], "empty": ["Mo -1.58 0.92 -0.10", "O 0.00 0.00 0.85", "Te 0.00 0.00 -2.14", "Mo -3.54 4.06 0.02", "Te -1.72 2.95 1.76", "Te -1.78 3.04 -1.80", "Mo 3.52 -2.03 -0.02", "Mo 1.58 0.91 -0.10", "Te 3.41 0.01 1.76", "Te 3.52 0.02 -1.80", "Mo 0.00 4.06 -0.02", "Te 1.72 2.94 1.76", "Te 1.78 3.03 -1.80", "Mo -3.52 -2.03 -0.02", "Te -1.69 -2.96 1.76", "Te -1.75 -3.06 -1.80", "Mo -5.28 1.04 0.02", "Te -3.40 0.02 1.76", "Te -3.52 0.02 -1.80", "Te -5.29 3.06 1.84", "Te -5.32 3.07 -1.77", "Mo 0.00 -1.82 -0.10", "Te 1.69 -2.96 1.76", "Te 1.74 -3.06 -1.80"], "landing_from_above": ["Co -1.66 -0.96 0.58", "Mo -1.58 1.24 -0.08", "O 0.03 0.02 0.90", "Te -0.02 0.00 -2.07", "Mo -3.52 4.06 -0.01", "Te -1.72 3.11 1.82", "Te -1.78 3.17 -1.92", "Mo 3.54 -2.07 -0.04", "Mo 1.60 0.92 -0.08", "Te 3.41 -0.01 1.74", "Te 3.50 0.01 -1.81", "Mo -0.02 4.11 -0.05", "Te 1.70 2.97 1.74", "Te 1.77 3.03 -1.80", "Mo -3.72 -2.15 0.12", "Te -1.69 -3.11 1.86", "Te -1.74 -3.02 -1.64", "Mo -5.33 1.08 0.04", "Te -3.54 0.09 1.86", "Te -3.50 0.01 -1.64", "Te -5.30 3.10 1.83", "Te -5.31 3.05 -1.80", "Mo 0.28 -1.99 -0.08", "Te 1.83 -3.04 1.83", "Te 1.85 -3.13 -1.92"], "landing_from_below": ["Co -1.78 1.04 -2.95", "Mo -1.47 0.86 -0.25", "O 0.04 -0.02 0.79", "Te 0.23 -0.13 -2.29", "Mo -3.64 4.11 0.02", "Te -1.74 2.90 1.63", "Te -1.82 3.21 -1.84", "Mo 3.53 -2.03 0.00", "Mo 1.62 0.91 -0.13", "Te 3.41 0.02 1.76", "Te 3.59 0.01 -1.79", "Mo 0.04 4.08 -0.05", "Te 1.70 2.92 1.75", "Te 1.80 3.04 -1.83", "Mo -3.51 -2.07 -0.05", "Te -1.68 -2.94 1.74", "Te -1.73 -3.08 -1.83", "Mo -5.37 1.10 0.02", "Te -3.36 0.06 1.63", "Te -3.68 -0.03 -1.83", "Te -5.31 3.07 1.87", "Te -5.37 3.10 -1.78", "Mo 0.02 -1.86 -0.13", "Te 1.69 -2.95 1.77", "Te 1.78 -3.11 -1.78"], "deepest_minimum": ["Co 0.24 1.42 1.05", "Mo -1.91 0.76 0.01", "O -0.50 -0.22 1.13", "Te 0.08 0.09 -1.85", "Mo -3.54 4.06 0.05", "Te -1.78 2.94 1.83", "Te -1.74 2.97 -1.67", "Mo 3.52 -1.97 -0.02", "Mo 2.06 1.13 -0.17", "Te 3.59 0.04 1.76", "Te 3.69 -0.04 -1.97", "Mo 0.07 4.09 0.09", "Te 1.88 3.12 1.92", "Te 1.82 3.18 -1.87", "Mo -3.58 -2.03 -0.02", "Te -1.81 -3.03 1.80", "Te -1.77 -3.04 -1.79", "Mo -5.29 1.00 -0.01", "Te -3.64 -0.08 1.87", "Te -3.61 -0.04 -1.90", "Te -5.33 3.04 1.81", "Te -5.30 3.08 -1.77", "Mo -0.10 -1.90 0.01", "Te 1.70 -2.92 1.78", "Te 1.69 -2.99 -1.76"], "top_of_the_path": ["Co -1.74 0.99 -2.26", "Mo -1.39 0.85 -0.08", "O 0.11 -0.06 0.80", "Te 0.36 -0.21 -2.32", "Mo -3.63 4.13 -0.02", "Te -1.76 2.95 1.66", "Te -1.84 3.35 -1.95", "Mo 3.54 -2.04 0.00", "Mo 1.68 0.90 -0.14", "Te 3.43 0.01 1.78", "Te 3.63 0.01 -1.80", "Mo 0.01 4.08 -0.04", "Te 1.69 2.91 1.74", "Te 1.78 3.04 -1.82", "Mo -3.52 -2.06 -0.05", "Te -1.68 -2.93 1.74", "Te -1.74 -3.07 -1.83", "Mo -5.39 1.08 -0.02", "Te -3.40 0.06 1.63", "Te -3.83 -0.08 -1.95", "Te -5.31 3.07 1.83", "Te -5.38 3.10 -1.80", "Mo 0.05 -1.90 -0.14", "Te 1.70 -2.97 1.77", "Te 1.81 -3.15 -1.79"]}, "run_times": ["relaxation with r²SCAN+rVV10 in our DFT code (3 atoms): 9 s on 8 vCPUs (AMD EPYC).", "starting structures, relaxed by the learned potential PET-MAD-S 1.6 (63 atoms): 37 s on 4 vCPUs (AMD EPYC).", "r²SCAN+rVV10 relaxations in our DFT code, with searches for lower electronic states, 22 runs (63 to 64 atoms): 151 to 2,365 s each on 16 vCPUs (AMD EPYC, Intel Xeon).", "a search for resting places and paths, by the learned potential PET-MAD-S 1.6 (64 atoms): 1,339 s on 8 vCPUs (AMD EPYC).", "r²SCAN+rVV10 climbing elastic band in our DFT code, with a search for lower electronic states at its top, 7 runs (64 atoms): 1,284 to 8,928 s each on 16 vCPUs (AMD EPYC).", "single points in our DFT code, with searches for lower electronic states, by r²SCAN+rVV10, rev-vdW-DF2, RPBE, 7 runs (1 to 64 atoms): 204 to 2,533 s each on 16 vCPUs (AMD EPYC, Intel Xeon 6975P-C).", "HSE06+rVV10 single point in our DFT code, started from r²SCAN+rVV10's, with searches for lower electronic states, 6 runs (1 to 64 atoms): 25 to 151 s each on one H200.", "single points in our DFT code, with searches for lower electronic states, by r²SCAN+rVV10 (63 atoms): 458 s on 16 vCPUs (AMD EPYC).", "r²SCAN+rVV10 relaxation of the solid metal in our DFT code (2 atoms): 16 s on 8 vCPUs (AMD EPYC)."]}